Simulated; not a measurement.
{"property": "XPS core-level shifts at a defect", "host": "monoclinic HfO₂", "formula": "HfO2", "space_group": "P2_1/c", "defect": "Ba on a site of Hf next to an interstitial H", "symbol": "Ba_Hf–H_i(-1)", "charge": -1, "series": ["Core-level shifts of Ba in monoclinic HfO₂", "Core-level shifts of the host's atoms around a guest on a site of Hf next to an interstitial H in monoclinic HfO₂"], "method": "Every value is calculated by DFT, and not measured, in the plane-wave PAW program VASP 6.6.1. The cell has 144 sites, on a lattice from r²SCAN in our DFT code, with one mean-value k-point, a cutoff of 410 eV and the PAW files Ba_sv, H, Hf_sv_GW and O. The start is the lowest state of this charge in an earlier search of many sites, shapes and spins, in r²SCAN and HSE06. Its relaxation is in the meta-GGA r²SCAN, as a closed shell. That state's bonds, charges and core levels are used to choose at most three atoms, within 5.5 Å of the defect. On that structure, r²SCAN, the screened hybrid HSE06 and the GGA PBEsol give each one's binding energy as the difference of two total energies (ΔSCF), without and with a whole core hole. Its electron leaves the cell, the valence electrons relax, and the atoms and the other core electrons are held. The hole has no spin, and there is no spin–orbit coupling. Such an energy holds a constant of the PAW file, so only its shift is given, from a reference in the same supercell. Our own code aligns each cell with the perfect one by its far atoms' core levels, and takes out the potential of a charged defect's images, as Kumagai and Oba's point charges (Phys. Rev. B 89, 195205) in the crystal's calculated static permittivity. Bader charges are from critic2, with the smooth valence density summed in the whole density's basins, so they can differ from all-electron ones. The warm-ups start from neutral atoms' density, which in a charged cell draws a harmless warning from VASP's mixer (BRMIX).", "definitions": "A positive shift is to a higher binding energy. It's that between two peaks of one sample, with one Fermi level, in the limit of few defects. A defect that moves the Fermi level also moves all the peaks together, which isn't counted. A charged defect's own potential is counted, with no screening by free carriers or by a nearby defect of the other sign. The initial-state part is from the Kohn–Sham core level in the ground state, and the screening part is the rest, which is negative where the electrons screen the hole better than at the reference. The final state is the one that an SCF with a closed shell reached, and there are no satellites, widths or intensities. Few atoms lie beside a dilute defect, so a shift doesn't show that its peak could be seen. A small v is a vacancy.", "lab_check": "This method missed its lab check, whose mark was a mean miss of 25%. On 36 shifts of a host's atom with one or two known bonds changed, r²SCAN's mean miss was 0.63 eV, or 56% of the measured shifts' mean size (59% in HSE06 and 52% in PBEsol). Of the 34 that were measured at 0.3 eV or more, it gave 33 the right sign and 1 almost no shift, but it gave the smaller shift of Si–H in silicon the wrong sign. All are lines of O, C, Si, Ge or As, so no metal's line was checked, and none was measured at a lone defect in a bulk crystal. They are of the same bond at a surface, at an interface or in a film, where its strain, screening and charge differ. Our shift was too large in 13 of the 14 where our defect was charged (mostly O–H), and too small in 15 of the 22 where it was neutral. On 6 shifts between two forms of a guest, mostly in heavily doped or implanted samples, r²SCAN's mean miss was 2.55 eV (89%), with every sign right. Most of that miss is from two shifts in SiO₂ between forms of opposite charge, which it made about 2.5 times too large.", "known_error": "In our tests in r²SCAN, a cell about twice as large moved 35 shifts at 16 charged defects by a mean 0.02 eV (1.5% of their mean size) and at most 0.08, and 12 shifts at 6 neutral ones by a mean 0.04 eV (6%) and at most 0.15, at a deep defect in silicon. A cutoff of 600 eV with harder PAW files for the light elements moved 20 shifts by a mean 0.01 eV (0.7%). Like atoms' core levels in the perfect cells differ by up to 0.04 eV, and mostly by under 0.01, so a shift of under 0.1 eV means little. Searching 61 defects again, with three times the random moves, found a lower state at 7 of their 183 stable charges (4%).", "notes": ["H has no core level."], "lines": [{"line": "Ba 3d", "atom": "Ba1", "which": "the defect's own Ba", "neighbours_in_r²SCAN": "7 O at 2.35 to 2.62 Å and 1 H at 2.84 Å", "Bader_charge_in_r²SCAN_e": 1.57, "against": "the line of Ba_Hf(-2) in the same crystal", "shift_eV": {"r²SCAN": 0.32, "HSE06": 0.34, "PBEsol": 0.31}, "agreement_between_methods": "The three methods agree on the sign. They span 0.03 eV, or 9% of their mean size.", "parts_in_r²SCAN_eV": {"initial_state": 0.31, "screening": 0.01}, "alignment_and_images_included_in_r²SCAN_eV": 0.2, "reference_sites_in_r²SCAN": [{"neighbours": "7 O at 2.36 to 2.61 Å", "Bader_charge_e": 1.56}]}, {"line": "O 1s", "atom": "O3", "which": "an O that is bonded to H, and is on or near a site of its own, 1.0 Å from the nearest part of the defect", "neighbours_in_r²SCAN": "1 H at 0.98 Å, 2 Hf at 2.16 to 2.20 Å, 1 O at 2.56 Å and 1 Ba at 2.61 Å", "Bader_charge_in_r²SCAN_e": -1.34, "against": "the line of O on the same kind of site in the perfect crystal", "shift_eV": {"r²SCAN": 1.56, "HSE06": 1.57, "PBEsol": 1.4}, "shift_from_the_mean_line_of_all_its_sites_eV": {"r²SCAN": 1.32, "HSE06": 1.32, "PBEsol": 1.16}, "agreement_between_methods": "The three methods agree on the sign. They span 0.17 eV, or 11% of their mean size.", "parts_in_r²SCAN_eV": {"initial_state": 0.87, "screening": 0.69}, "alignment_and_images_included_in_r²SCAN_eV": -0.18, "reference_sites_in_r²SCAN": [{"share": 0.5, "neighbours": "4 Hf at 2.14 to 2.25 Å", "Bader_charge_e": -1.35, "shift_from_the_mean_eV": 0.24}, {"is_this_atom's": true, "share": 0.5, "neighbours": "3 Hf at 2.04 to 2.14 Å", "Bader_charge_e": -1.29, "shift_from_the_mean_eV": -0.24}]}, {"line": "O 1s", "atom": "O7", "which": "of the O at and around the defect, the one with the largest initial-state shift, which is on or near a site of its own, 2.4 Å from the nearest part of the defect", "neighbours_in_r²SCAN": "2 Hf at 1.94 to 2.05 Å and 1 Ba at 2.38 Å", "Bader_charge_in_r²SCAN_e": -1.28, "against": "the line of O on the same kind of site in the perfect crystal", "shift_eV": {"r²SCAN": -0.9, "HSE06": -0.92, "PBEsol": -0.85}, "shift_from_the_mean_line_of_all_its_sites_eV": {"r²SCAN": -1.14, "HSE06": -1.18, "PBEsol": -1.08}, "agreement_between_methods": "The three methods agree on the sign. They span 0.07 eV, or 8% of their mean size.", "parts_in_r²SCAN_eV": {"initial_state": -0.88, "screening": -0.02}, "alignment_and_images_included_in_r²SCAN_eV": -0.17, "reference_sites_in_r²SCAN": [{"share": 0.5, "neighbours": "4 Hf at 2.14 to 2.25 Å", "Bader_charge_e": -1.35, "shift_from_the_mean_eV": 0.24}, {"is_this_atom's": true, "share": 0.5, "neighbours": "3 Hf at 2.04 to 2.14 Å", "Bader_charge_e": -1.29, "shift_from_the_mean_eV": -0.24}]}], "structure_in_r²SCAN": {"shape": "One Ba lies on a 7-fold site of Hf, with 7 O at 2.35 to 2.62 Å and 1 H at 2.84 Å. One H lies between the sites, with 1 O at 0.98 Å. Those two atoms are 2.84 Å apart.", "largest_force_eV_per_Å": 0.04, "triplet_above_the_closed_shell_at_this_structure_and_k_point_eV": 4.6, "nearest_and_most_shifted_atoms": {"columns": "atom, x, y and z (Å from the defect's middle), Bader charge (e), and initial-state shift (eV; Ba 3d, Hf 4f and O 1s) from its own site in the perfect crystal, or for one of the defect's own atoms from its reference", "rows": ["Ba1 -0.128 -0.072 -1.410 +1.57 +0.31", "H2 0.128 0.072 1.410 +0.62 –", "O3 0.505 -0.749 1.033 -1.34 +0.87", "O4 1.032 1.689 1.591 -1.32 -0.04", "O5 1.941 0.921 -0.881 -1.29 -0.71", "Hf6 2.448 0.272 0.945 +2.62 -0.19", "O7 0.911 -2.124 -2.016 -1.28 -0.88", "O8 -1.124 1.473 -2.956 -1.33 -0.61", "O9 -1.750 1.222 2.550 -1.36 -0.20", "O10 -1.538 1.498 0.009 -1.33 -0.51", "O11 -1.513 -1.409 -3.108 -1.35 -0.70", "O12 -1.946 -1.478 -0.147 -1.35 -0.60", "Hf13 -0.775 -2.453 1.373 +2.64 +0.01", "O14 -0.032 -1.841 3.336 -1.30 -0.24", "Hf15 -1.145 -0.245 3.975 +2.63 -0.22", "Hf16 -0.706 2.834 1.328 +2.63 -0.25", "O17 4.095 1.308 0.023 -1.32 -0.56"]}, "references": {"Ba_Hf(-2)": "One Ba lies on a 7-fold site of Hf, with 7 O at 2.36 to 2.61 Å."}, "primitive_cell_Å": ["5.1136 0.0000 -0.0068", "0.0000 5.1816 0.0000", "-0.8647 0.0000 5.2237"], "supercell_matrix": [[-1, 2, -1], [1, 2, 1], [2, -1, -1]], "nearest_image_Å": 12.4}, "run_times": ["r²SCAN relaxation in VASP, with core levels and a triplet's single point, 2 runs (144 to 145 atoms): 1,337 to 2,510 s each on 16 vCPUs (AMD EPYC, Intel Xeon).", "r²SCAN relaxation of the perfect cell in VASP, with core levels and Bader charges (144 atoms): 341 s on 16 vCPUs (AMD EPYC).", "r²SCAN single point in VASP, and its Bader charges in critic2, 3 runs (144 to 145 atoms): 250 to 318 s each on 16 vCPUs (AMD EPYC, Intel Xeon).", "r²SCAN single points without a core hole and with each, in VASP, from a semilocal warm-up, 3 runs (144 to 145 atoms): 470 to 1,375 s each on 16 vCPUs (AMD EPYC, Intel Xeon).", "HSE06 single point without a core hole, in VASP, from a semilocal warm-up, 3 runs (144 to 145 atoms): 1,096 to 2,095 s each on 16 vCPUs (AMD EPYC, Intel Xeon).", "HSE06 single point with a core hole, in VASP, from a semilocal warm-up, 6 runs (144 to 145 atoms): 1,254 to 2,184 s each on 16 vCPUs (AMD EPYC, Intel Xeon).", "PBEsol single points without a core hole and with each, in VASP, from a semilocal warm-up, 3 runs (144 to 145 atoms): 282 to 594 s each on 16 vCPUs (AMD EPYC, Intel Xeon).", "PBEsol single point without a core hole, in VASP, from a semilocal warm-up (144 atoms): 222 s on 16 vCPUs (AMD EPYC)."]}